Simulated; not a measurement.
{"formula": "CaIrO4", "space_group": "P2_1", "property": "relaxed structure and formation energy", "method": {"name": "r²SCAN", "program": "our DFT code", "known_error": "On oxides and halides in our tests, it missed measured formation enthalpies by 0.07 eV per atom and volumes by 1% on average. Its competing phases and elements may have used any of our builds. Put on one zero, their energies agreed within 0.13 meV per atom in nine of ten, but about one magnetic run in fifty ended in another state."}, "notes": ["The values with spin–orbit coupling rest on a further run, with no atom moved and the spins started along c. All the others leave it out. In our tests on six compounds, our DFT code and VASP differed by 0.01 eV per atom on average in the coupling's effect on the formation energy.", "The hull is built from a list of measured and predicted phases of these elements, in the same method. Most of those were relaxed by a learned potential and then loosely by DFT, which in a few left the potential's cell as it was.", "In our tests the cohesive energies of 22 transition metals missed by 0.4 eV per atom on average, and a compound carries its elements' errors in proportion.", "A label such as O1 counts that element's sites, in the structure's order.", "The formation energy is relative to fcc Ca, fcc Ir and O₂ molecules.", "Our list of phases has no other structure of this formula, so none was compared.", "Its two gaps alone don't show whether spin–orbit coupling has inverted the bands.", "Without a U, r²SCAN can turn an insulating oxide or halide with moments into a metal.", "The magnetic orders were compared without spin–orbit coupling, which is strong on Ir, and can change which is lowest.", "r²SCAN can give a metal moments that are too large, or that the real one lacks, and can choose the wrong order."], "caution": "Some of these results are doubtful; see the notes after them.", "structure": {"cell": {"a": 5.321, "b": 4.9, "c": 5.745, "beta": 101.85}, "sites": [["Ca", "2a", 0.2465, 0, 0.0669], ["Ir", "2a", 0.2476, 0.5595, 0.5004], ["O", "2a", 0.0223, 0.8693, 0.3821], ["O", "2a", 0.1442, 0.4233, 0.1905], ["O", "2a", 0.3532, 0.7062, 0.8019], ["O", "2a", 0.4802, 0.2556, 0.6161]], "relaxed_in": "r²SCAN", "before_relaxation": {"source": "a calculated one from the Alexandria database", "space_group": "P2_1/c", "cell": {"a": 5.46, "b": 5.202, "c": 5.176, "beta": 96.74}, "sites": [["Ca", "2a", 0, 0, 0], ["Ir", "2d", 0.5, 0, 0.5], ["O", "4e", 0.1831, 0.1312, 0.4099], ["O", "4e", 0.3809, 0.6809, 0.3058]]}}, "values": {"formation_energy_eV_per_atom": -1.595, "energy_above_hull_meV_per_atom": 53, "cohesive_energy_eV_per_atom": 5.02, "band_gap_eV": 0.0, "states_at_fermi_level_per_eV_per_atom": 0.09, "unenhanced_sommerfeld_coefficient_mJ_per_K2_per_mol_of_atoms": 0.21, "density_g_per_cm3": 6.71, "volume_Å3_per_atom": 12.22, "magnetic_order": "antiferromagnetic", "kind_of_order_is_decided_in_this_method": true, "net_moment_μB_per_formula_unit": 0.0, "formation_energy_with_spin_orbit_eV_per_atom": -1.612, "band_gap_with_spin_orbit_eV": 0.1, "dimensions_of_bonding": 3, "is_polar": true, "nearest_neighbours_Å": {"Ir–O": 1.85, "Ca–O": 2.25}, "neighbours": {"Ca": "6 O at 2.25 to 2.45 Å [distorted CaO₆ trigonal prism; 1 more O at 2.99 Å]", "Ir": "6 O at 1.85 to 1.97 Å [IrO₆ octahedron, angles 85 to 95°]", "O1": "2 Ir at 1.95 and 1.97 Å (134° apart) and 1 Ca at 2.45 Å", "O2": "1 Ir at 1.87 Å and 2 Ca at 2.29 and 2.32 Å", "O3": "1 Ir at 1.85 Å and 2 Ca at 2.25 and 2.34 Å", "O4": "2 Ir at 1.96 and 1.97 Å (135° apart) and 1 Ca at 2.40 Å"}, "shortest_distances_of_other_pairs_Å": {"Ca–Ir": 3.28, "Ca–Ca": 3.56, "Ir–Ir": 3.6}, "lowest_mixture_of_other_formulas": [{"formula": "Ca2Ir2O7", "space_group": "Fd-3m", "share_of_atoms": 0.917, "formation_energy_eV_per_atom": -1.795, "structure_is_from": "Alexandria"}, {"formula": "O2", "space_group": "C2/m", "share_of_atoms": 0.083, "formation_energy_eV_per_atom": -0.028, "structure_is_from": "the Materials Project"}], "energy_above_that_mixture_meV_per_atom": 53}, "notes_on_the_results": {"notes": ["A learned potential took the first steps in at least one of the crystal's relaxations, and DFT finished the one that gave this structure. No distortion of lower symmetry was looked for, except any that an order of spins or orbitals brings, so the crystal may be unstable against one.", "The states at the Fermi level are averaged over about 0.1 eV. Its bands overlap so little that this average may be what gives it most of them, so they and the Sommerfeld coefficient are only rough.", "The crystal's relaxation began in space group P2_1/c with 12 atoms in the primitive cell, and didn't keep that symmetry.", "Any gap is under 0.05 eV, as the valence and conduction bands touch or nearly do."]}, "run_times": {"relaxation_and_ground_state": ["The learned potential PET-MAD, first guess at the structure, which DFT may not use (12 atoms): 14 s on 4 vCPUs (AMD EPYC).", "Our DFT code, r²SCAN single point, 41 runs: from 10 s (12 atoms, 200 k-points, light settings) to 4.2 min (24 atoms, 96 k-points, spin-polarised, light settings) on 4 vCPUs, summing to 46 min.", "Our DFT code, r²SCAN single point, 19 runs (spin-polarised): from 5 s (12 atoms, 192 k-points, light settings) to 6.4 min (24 atoms, 756 k-points) on 16 vCPUs, summing to 19 min.", "Our DFT code, r²SCAN single point, 5 runs (24 atoms, spin-polarised): from 3 s (96 k-points, light settings) to 6 s (280 k-points) on one H100 GPU, summing to 20 s.", "Our DFT code, r²SCAN relaxation (12 atoms, 280 k-points, spin-polarised, 7 steps): 20 s on one H100 GPU.", "Our DFT code, r²SCAN relaxation, 12 runs (spin-polarised): from 17 s (24 atoms, 60 k-points, 2 steps) to 1.8 min (24 atoms, 144 k-points, 6 steps) on 16 vCPUs, summing to 9.6 min.", "Our DFT code, r²SCAN relaxation, 2 runs (24 atoms, spin-polarised): 3 s (75 k-points, 2 steps) and 4 s (140 k-points, 7 steps) on one H100 GPU.", "Our DFT code, r²SCAN single point with band energies (24 atoms, 300 k-points, bands at 247 k-points, spin-polarised): 2.6 min on 16 vCPUs (Intel Xeon).", "Our DFT code, r²SCAN single point with band energies, 3 runs (24 atoms, 300 k-points, spin-polarised): from 3.2 min (bands at 44 k-points) to 5.9 min (bands at 15 k-points) on 4 vCPUs (Intel Xeon), summing to 13 min.", "Our DFT code, r²SCAN single point with density of states (24 atoms, 72 k-points, 576-point k-mesh for the density of states, spin-polarised): 99 s on 16 vCPUs (Intel Xeon).", "Our DFT code, r²SCAN+SOC single point with density of states (24 atoms, 72 k-points, 576-point k-mesh for the density of states): 15 min on 16 vCPUs (Intel Xeon).", "Our DFT code, r²SCAN+SOC single point with band energies (24 atoms, 72 k-points, bands at 14 k-points): 33 min on 4 vCPUs (Intel Xeon).", "Our DFT code, r²SCAN+SOC single point with band energies (24 atoms, 72 k-points, with a search for the band edges over many further k-points): 40 min on 16 vCPUs (Intel Xeon).", "Together these used 30 vCPU-hours and 49 s of an H100."]}}